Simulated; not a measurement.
{"material": "amorphous SiO₂/largely crystalline HfO₂ with an oxide layer of 75% Zr and 25% Nb", "family": "dipole layers between amorphous silica and largely crystalline hafnia", "design": {"dopant": "Nb", "codopant": "Zr", "share": 75}, "added_cations_1e14_per_cm2": {"Nb": 1.81, "Zr": 5.44}, "method": "Learned potentials made this structure. NEP89 quenched the two films, and PET-MAD relaxed them, and then, with every mass set to 25 u, melted the middle of the stack at 5000 K, held it at 3200 K for 4.5 ps, cooled it to 1400 K in 9 ps and then to 100 K, and relaxed it. r²SCAN at 500 eV (PAW, Γ point, dipole correction) then relaxed it for up to 12 steps, towards 0.12 eV/Å. Atoms tagged 0 stayed where the potentials put them, and those tagged 2 moved as one body. The undoped stacks' and crystalline oxides' values were calculated beforehand in the DFT code, with the same PAW files. A threshold shift is the vacuum step of a blank, which is the same stack with a layer of HfO₂, less this stack's.", "check_against_measurements": "This method missed its check: for six elements, differences between mean shifts were 0.32 V off, where 0.25 was allowed and predicting no change gives 0.44. That supports a large change's direction, and not its size. The other quantities are unchecked. No measured shift was compared for Nb. No measured shift was compared for Zr.", "limits": "There is no silicon channel, gate metal or fixed charge, and the layer was put at the interface by hand. The potentials have no explicit long-range electrostatics. PET-MAD's energies favour large dipoles more than r²SCAN's do, so it probably exaggerates differences between layers. The slab's free faces can set its gap. The melt's height is fixed by an assumed volume for each oxide, which the added thickness mostly repeats.", "note": "This is one small glass. Its step scatters from glass to glass by 0.6 to 1.2 V, depending on the layer, so only the mean of many is a prediction. A state's shares are as the DFT code divides it among the atoms, and another division would give other shares.", "zero_of_the_shifts": "The blank only adds HfO₂ to HfO₂, which should shift nothing, yet its vacuum step lies 0.26 ± 0.05 V from that of the stack with no layer, for an unknown cause. So the zero of these shifts is unsure by about that much, and those from the blank were mostly more negative than the measured ones. This layer's mean shift is negative from the blank and positive from the stack with no layer, so the calculation doesn't show which way it moves a threshold.", "threshold_shift_of_all_cells_V": {"mean": -0.087, "standard_error": 0.065, "cells": 128, "mean_from_the_stack_with_no_layer": 0.178}, "r2SCAN": {"vacuum_step_hafnia_less_silica_eV": -1.843, "slab_gap_eV": 3.768, "highest_filled_state_shares": {"Si": 0.02, "O": 0.95, "Hf": 0.01, "Zr": 0.0, "Nb": 0.01}, "lowest_empty_state_shares": {"Si": 0.01, "O": 0.33, "Hf": 0.04, "Zr": 0.05, "Nb": 0.57}, "threshold_shift_V": -0.239, "largest_force_left_eV_per_angstrom": 0.185, "dopants": {"Nb": {"effective_coordination_number": 4.08, "oxygen_bond_angstrom": 1.895, "share_of_its_oxygens_on_Si": 0.33, "share_of_its_oxygens_on_Hf": 0.33}, "Zr": {"effective_coordination_number": 5.53, "oxygen_bond_angstrom": 2.097, "share_of_its_oxygens_on_Si": 0.31, "share_of_its_oxygens_on_Hf": 0.69}}, "Si_O_Si_bridges": 42, "oxygens_on_one_Si": 13, "O_O_bonds": 0}, "structure_from_the_learned_potentials": {"cell_angstrom": [10.5, 10.5, 29.0], "elements": "Si Si Si O O Si O Si O O O O O Si O Si O Si O O O Si O O Si O O O O O Si Si Si O Si Si O Si O O O O Si O Si O O O O O Si Si O O O Si Si O O O Si O O Si O O O O O O O O Hf O O O Hf O O O O O O O O O O O Hf Hf O O O O Hf O Hf Hf Hf Hf Hf O O O O Hf O Hf O Hf Hf O O O O Hf O O Hf O Hf Hf Hf O O Hf Hf O Hf Hf O O O O Hf O O O O O O O O O O Zr Zr O O Zr Nb O O O Zr O O Zr O Nb Zr O O O O O O O O", "tags": "1000001001111010101000100000111111001100000110100011111111101111011010001222122122122221111112211121212112121222112111222112211122122121112212211111111111111111111111111", "positions_angstrom": [[4.758, 6.578, 11.732], [4.351, 6.326, 8.688], [2.448, 8.462, 7.84], [2.838, 4.144, 5.999], [7.627, 9.33, 5.142], [5.653, 1.527, 7.589], [5.022, 0.924, 8.936], [7.677, 0.293, 5.836], [6.146, 0.677, 6.27], [2.098, 4.012, 13.354], [8.642, 7.61, 12.385], [4.012, 6.336, 10.298], [4.188, 7.973, 12.489], [7.079, 5.138, 5.942], [8.12, 9.792, 11.197], [1.261, 4.443, 6.249], [1.52, 3.872, 10.572], [0.442, 7.311, 6.19], [4.784, 9.462, 10.517], [1.574, 8.473, 6.456], [0.241, 3.421, 5.448], [9.214, 2.897, 5.764], [8.354, 5.101, 11.887], [8.537, 1.519, 5.105], [8.112, 7.9, 5.772], [5.745, 7.101, 8.53], [7.882, 7.853, 7.393], [10.353, 6.924, 7.641], [9.506, 3.782, 9.935], [4.6, 0.438, 12.718], [0.128, 7.487, 9.129], [9.383, 10.087, 10.268], [7.882, 6.54, 11.381], [0.297, 6.087, 9.945], [7.291, 6.694, 8.382], [4.309, 4.074, 6.678], [8.019, 8.697, 14.416], [8.026, 9.194, 12.752], [3.362, 9.729, 8.187], [4.557, 2.524, 6.99], [8.149, 4.062, 5.38], [8.451, 0.153, 7.254], [8.473, 1.536, 8.122], [9.609, 8.686, 9.478], [3.934, 10.414, 9.518], [7.405, 5.312, 7.534], [1.537, 8.289, 9.162], [3.285, 7.091, 7.754], [7.002, 2.208, 8.192], [9.685, 7.836, 5.337], [4.96, 9.431, 12.125], [8.548, 3.586, 11.291], [8.106, 6.591, 9.762], [3.804, 3.023, 11.509], [7.024, 2.988, 11.193], [6.408, 6.205, 16.384], [1.681, 0.31, 11.557], [9.072, 0.982, 9.498], [9.317, 2.701, 12.428], [4.376, 4.826, 8.112], [2.234, 3.218, 11.9], [6.315, 6.849, 11.471], [1.618, 1.756, 12.289], [0.448, 4.502, 9.506], [0.984, 4.418, 7.869], [2.696, 0.549, 10.303], [0.233, 10.406, 11.047], [9.368, 2.627, 7.362], [4.519, 2.74, 14.169], [7.318, 6.586, 5.207], [1.026, 5.926, 5.612], [5.529, 4.662, 5.752], [1.18, 10.127, 19.773], [3.816, 6.399, 22.072], [6.304, 1.153, 23.831], [3.816, 9.898, 22.074], [7.263, 9.455, 16.102], [6.346, 6.399, 21.874], [1.099, 6.395, 21.896], [5.238, 4.605, 20.309], [6.303, 4.65, 23.829], [3.504, 1.145, 23.892], [7.832, 9.84, 18.064], [8.743, 8.147, 23.895], [1.058, 4.646, 23.852], [6.304, 8.155, 23.824], [9.073, 2.892, 22.08], [8.843, 7.951, 16.63], [8.881, 1.229, 17.992], [6.566, 9.91, 19.743], [10.257, 2.825, 18.2], [10.398, 4.603, 20.234], [5.289, 9.975, 18.148], [6.345, 9.906, 21.87], [2.355, 6.396, 23.475], [5.834, 0.132, 15.491], [1.137, 6.287, 19.702], [9.008, 4.565, 18.28], [10.191, 1.144, 22.375], [2.223, 8.306, 14.03], [7.596, 9.897, 23.459], [10.346, 2.652, 14.944], [1.1, 9.897, 21.894], [2.444, 7.043, 18.435], [4.823, 6.2, 18.453], [2.355, 2.894, 23.475], [2.441, 4.354, 16.166], [10.188, 4.644, 22.377], [0.276, 8.23, 20.164], [7.596, 6.397, 23.462], [2.355, 9.896, 23.476], [9.073, 9.895, 22.078], [2.26, 4.464, 19.196], [2.844, 9.653, 18.747], [6.348, 2.895, 21.872], [1.0, 2.909, 19.793], [3.342, 1.43, 16.634], [10.419, 1.182, 20.305], [7.596, 2.893, 23.461], [3.503, 8.146, 23.891], [4.934, 4.648, 22.356], [3.74, 4.616, 17.795], [6.435, 6.224, 19.743], [1.1, 2.89, 21.893], [3.819, 2.897, 22.076], [9.264, 8.308, 18.514], [3.927, 0.998, 18.437], [3.202, 9.471, 15.223], [4.934, 8.15, 22.353], [4.936, 1.148, 22.355], [8.518, 0.784, 16.038], [1.059, 8.148, 23.852], [8.742, 4.643, 23.893], [10.009, 6.406, 18.567], [10.189, 8.146, 22.377], [7.675, 1.153, 19.725], [5.893, 7.79, 16.651], [2.862, 6.499, 14.493], [1.06, 1.148, 23.852], [8.746, 1.143, 23.894], [5.115, 8.171, 20.093], [9.073, 6.396, 22.083], [3.502, 4.648, 23.89], [4.701, 5.324, 12.729], [7.709, 2.958, 17.961], [4.172, 8.142, 18.223], [3.792, 4.784, 14.425], [7.692, 8.008, 19.777], [2.361, 1.448, 19.609], [4.117, 0.751, 14.953], [8.836, 1.671, 14.012], [5.186, 1.109, 20.196], [9.024, 10.487, 13.317], [7.271, 5.788, 17.756], [9.228, 7.015, 14.796], [2.164, 9.647, 12.534], [10.38, 5.472, 13.939], [6.443, 2.941, 19.686], [0.387, 8.119, 14.615], [0.624, 4.314, 15.118], [5.454, 2.393, 12.38], [7.396, 6.067, 15.14], [7.107, 2.094, 13.802], [9.958, 4.998, 16.421], [6.395, 9.245, 12.772], [4.781, 2.975, 18.308], [10.348, 10.076, 18.287], [5.07, 5.215, 16.134], [7.742, 4.645, 19.933]]}, "structure_after_r2SCAN": {"cell_angstrom": [10.5, 10.5, 29.0], "elements": "Si Si Si O O Si O Si O O O O O Si O Si O Si O O O Si O O Si O O O O O Si Si Si O Si Si O Si O O O O Si O Si O O O O O Si Si O O O Si Si O O O Si O O Si O O O O O O O O Hf O O O Hf O O O O O O O O O O O Hf Hf O O O O Hf O Hf Hf Hf Hf Hf O O O O Hf O Hf O Hf Hf O O O O Hf O O Hf O Hf Hf Hf O O Hf Hf O Hf Hf O O O O Hf O O O O O O O O O O Zr Zr O O Zr Nb O O O Zr O O Zr O Nb Zr O O O O O O O O", "tags": "1000001001111010101000100000111111001100000110100011111111101111011010001222122122122221111112211121212112121222112111222112211122122121112212211111111111111111111111111", "positions_angstrom": [[4.694, 6.641, 11.702], [4.351, 6.326, 8.688], [2.448, 8.462, 7.84], [2.838, 4.144, 5.999], [7.627, 9.33, 5.142], [5.653, 1.527, 7.589], [4.982, 0.971, 8.953], [7.677, 0.293, 5.836], [6.146, 0.677, 6.27], [2.005, 4.066, 13.207], [8.608, 7.707, 12.306], [3.956, 6.347, 10.282], [4.104, 8.079, 12.407], [7.079, 5.138, 5.942], [8.13, 9.843, 11.054], [1.261, 4.443, 6.249], [1.442, 3.894, 10.465], [0.442, 7.311, 6.19], [4.889, 9.34, 10.343], [1.574, 8.473, 6.456], [0.241, 3.421, 5.448], [9.214, 2.897, 5.764], [8.219, 5.168, 11.835], [8.537, 1.519, 5.105], [8.112, 7.9, 5.772], [5.745, 7.101, 8.53], [7.882, 7.853, 7.393], [10.353, 6.924, 7.641], [9.405, 3.922, 9.792], [4.687, 0.512, 12.363], [0.138, 7.512, 9.116], [9.483, 10.12, 10.25], [7.818, 6.628, 11.35], [0.292, 6.132, 9.95], [7.291, 6.694, 8.382], [4.309, 4.074, 6.678], [8.107, 8.931, 14.255], [8.014, 9.346, 12.626], [3.362, 9.729, 8.187], [4.557, 2.524, 6.99], [8.149, 4.062, 5.38], [8.451, 0.153, 7.254], [8.473, 1.536, 8.122], [9.664, 8.756, 9.406], [3.962, 10.372, 9.507], [7.405, 5.312, 7.534], [1.561, 8.283, 9.169], [3.285, 7.091, 7.754], [7.002, 2.208, 8.192], [9.685, 7.836, 5.337], [5.014, 9.446, 11.948], [8.471, 3.711, 11.141], [8.112, 6.676, 9.75], [3.754, 3.138, 11.365], [6.969, 3.071, 10.959], [6.287, 6.444, 16.01], [1.706, 0.328, 11.686], [9.238, 1.022, 9.46], [9.283, 2.847, 12.237], [4.376, 4.826, 8.112], [2.182, 3.294, 11.766], [6.243, 6.915, 11.418], [1.556, 1.846, 12.153], [0.387, 4.566, 9.438], [0.984, 4.418, 7.869], [2.735, 0.33, 10.433], [0.292, 10.232, 11.215], [9.368, 2.627, 7.362], [4.324, 2.683, 13.958], [7.318, 6.586, 5.207], [1.026, 5.926, 5.612], [5.529, 4.662, 5.752], [1.034, 10.444, 19.351], [3.645, 6.712, 21.648], [6.133, 1.465, 23.407], [3.646, 10.211, 21.65], [7.097, 9.699, 15.797], [6.175, 6.712, 21.45], [0.928, 6.708, 21.471], [4.961, 4.934, 19.785], [6.132, 4.963, 23.404], [3.333, 1.458, 23.468], [7.669, 10.135, 17.741], [8.572, 8.459, 23.47], [0.887, 4.958, 23.427], [6.132, 8.468, 23.4], [8.902, 3.205, 21.656], [8.608, 8.145, 16.391], [8.726, 1.534, 17.723], [6.318, 10.141, 19.344], [10.086, 3.166, 17.802], [10.195, 4.902, 19.821], [5.123, 10.237, 17.683], [6.174, 10.219, 21.446], [2.184, 6.709, 23.051], [5.574, 0.172, 14.994], [0.98, 6.596, 19.294], [8.828, 4.89, 17.959], [10.02, 1.456, 21.95], [2.179, 8.246, 14.121], [7.425, 10.21, 23.035], [10.205, 2.987, 14.754], [0.929, 10.21, 21.47], [2.231, 7.271, 17.935], [4.658, 6.671, 18.013], [2.184, 3.207, 23.05], [2.395, 4.457, 16.058], [10.017, 4.956, 21.953], [0.151, 8.548, 19.762], [7.425, 6.709, 23.037], [2.184, 10.209, 23.051], [8.902, 10.207, 21.654], [2.113, 4.79, 18.966], [2.713, 9.92, 18.422], [6.177, 3.208, 21.448], [0.829, 3.224, 19.378], [3.086, 1.413, 16.179], [10.221, 1.501, 19.868], [7.425, 3.206, 23.037], [3.332, 8.459, 23.467], [4.764, 4.961, 21.931], [3.655, 4.961, 17.667], [6.224, 6.627, 19.332], [0.929, 3.203, 21.468], [3.648, 3.21, 21.652], [9.115, 8.625, 18.184], [3.768, 1.269, 18.006], [3.21, 9.116, 15.558], [4.762, 8.463, 21.929], [4.765, 1.461, 21.93], [8.313, 1.088, 15.763], [0.888, 8.46, 23.428], [8.571, 4.956, 23.468], [9.83, 6.716, 18.232], [10.018, 8.459, 21.953], [7.47, 1.462, 19.362], [5.798, 8.029, 16.159], [2.526, 6.357, 14.325], [0.889, 1.46, 23.428], [8.575, 1.455, 23.469], [5.007, 8.494, 19.76], [8.902, 6.708, 21.658], [3.331, 4.96, 23.466], [4.625, 5.418, 12.731], [7.554, 3.266, 17.594], [3.853, 8.492, 17.443], [3.722, 4.678, 14.347], [7.55, 8.292, 19.42], [2.164, 1.761, 19.106], [3.809, 0.724, 14.52], [8.687, 1.986, 13.872], [4.982, 1.374, 19.783], [8.759, 10.82, 13.132], [7.102, 6.07, 17.406], [9.14, 7.124, 14.615], [2.283, 10.047, 13.014], [10.326, 5.688, 13.607], [6.28, 3.236, 19.263], [0.357, 8.231, 14.6], [0.588, 4.621, 14.844], [5.442, 2.48, 12.157], [7.284, 6.242, 14.777], [6.985, 2.551, 13.634], [9.862, 5.415, 16.076], [6.394, 9.234, 12.658], [4.625, 3.198, 17.879], [10.21, 10.384, 17.872], [4.985, 5.41, 15.852], [7.521, 4.957, 19.572]]}, "run_times": ["melt and quench of 2 cells with the learned potential PET-MAD, 64 runs (169 atoms): 2,537 to 5,374 s each on 4 vCPUs (AMD EPYC, Intel Xeon).", "r²SCAN relaxation, 128 runs (169 atoms): 93 to 1,081 s each on 16 vCPUs (AMD EPYC, Intel Xeon).", "HSE06 single point, 4 runs (169 atoms): 486 to 819 s each on 16 vCPUs (AMD EPYC, Intel Xeon)."]}